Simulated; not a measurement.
{"formula": "Zr5SiSb3", "space_group": "P6_3/mcm", "property": "dilute substitutional solute", "of": {"solute": "Co"}, "method": {"name": "r²SCAN supercell, relaxed in a fixed cell and corrected for its strain", "program": "dft", "known_error": "In pure non-magnetic metals, plain r²SCAN missed 22 measured heats of solution by 0.13 eV on average and up to 0.5, 32 changes of volume by 0.6 Å³ and up to 3.8, with transition metals' the worst, and 18 bindings with a vacancy by 0.07 eV and up to 0.2, and all three heats at saturation were 0.3 to 0.7 eV too high; no compound was checked."}, "notes": ["One atom of Co took the place of one of Si or Sb or Zr in a supercell of 54 atoms that repeats every 10.4 Å, and the atoms were relaxed in the fixed cell. Each of four unlike sites was calculated.", "An element's sites are numbered in the order in which the structure lists them.", "The values leave out spin–orbit coupling."], "structure": {"cell": {"a": 8.642, "c": 5.837}, "sites": [["Zr", "4d", "1/3", "2/3", 0], ["Zr", "6g", 0.26, 0, 0.25], ["Si", "2b", 0, 0, 0], ["Sb", "6g", 0.6047, 0, 0.25]], "relaxed_in": "r²SCAN", "starting_structure": "a calculated one from the Materials Project"}, "values": {"replaces": "Si", "heat_of_solution_from_its_element_eV": -0.6, "chemical_potential_of_the_replaced_atom_for_that_heat_from_its_element_eV": -1.56, "heat_of_solution_at_saturation_eV": -0.06, "change_of_volume_Å3_per_solute_atom": -2.5, "solute_moment_μB": 1.4}, "ground_state": {"method": "r²SCAN", "program": "dft", "energy_above_hull_meV_per_atom": 0, "magnetic_order": "none"}, "notes_on_the_results": {"notes": ["Its heat of solution on Si is −0.60 eV, counted from ferromagnetic fcc Co (space group Fm-3m, lower in r²SCAN than its usual form), so dissolving it gives off heat. That is for the growth of the host that favours the solute most, with a chemical potential, counted from the element at 0 K, of −1.56 eV for Si, in equilibrium with solid Zr₁₀Sb₇ from our own calculations and solid Zr₅SiSb₂ (structure by analogy). The heat would be 0.91 eV on Sb, 1.25 eV on Zr1 and 1.57 eV on Zr2, in the growth that favours each. So those differences needn't be site preferences. The Co prefers the site of Si to that of Sb by 1.50 eV where the host is grown poorest in Si or Sb, and the site of Si to that of Zr1 by 1.04 eV where it is poorest in Zr. At saturation the heat on Si is −0.06 eV, with chemical potentials, counted from the elements at 0 K, of −0.54 eV for Co and −1.56 eV for Si, in equilibrium with solid Zr₁₀Sb₇ from our own calculations, solid ZrCoSb from OQMD and solid Zr₅SiSb₂ (structure by analogy). That heat depends on how stable solid Zr₁₀Sb₇, solid ZrCoSb and solid Zr₅SiSb₂ really are, for which only a predicted structure was used. With little or no cost even then, it may dissolve far beyond the dilute limit, or form a compound that isn't listed. r²SCAN puts the magnetic metal Co too low in energy beside many of its compounds, so a heat that is counted from it may be some tenths of an eV too high, above all where the solute loses its moment.", "With the Co on Si, relaxing moves the nearest atoms: 6 Zr by 0.04 Å inwards; 2 Si by 0.08 Å inwards. The Co stays on the site, and as nearest neighbours has 6 Zr at 2.64 Å and 2 Si at 2.83 Å. By the cell's stress and the host's bulk modulus, each atom of Co would shrink the crystal by 2.5 Å³, or 12% of a mean atom's volume. The Co has a moment of 1.40 μB. A real solute's may fluctuate or be screened, which this calculation can't show, and its size and heat depend on it. The cell has a net moment of 1.41 μB, along the solute's.", "On Sb the Co would change the volume by −5.5 Å³, has a moment of 1.88 μB, and has 9 Zr at 2.76 to 3.45 Å and 2 Sb at 3.09 to 3.51 Å. On Zr1 it would change the volume by −3.9 Å³, ends 0.73 Å off the site, has a moment of 1.73 μB, and has 4 Sb at 2.60 to 3.01 Å and 4 Zr at 2.89 to 2.99 Å. On Zr2 it would change the volume by −2.6 Å³, ends 0.94 Å off the site, has a moment of 1.55 μB, and has 1 Si at 2.39 Å, 3 Sb at 2.54 to 2.82 Å and 1 Zr at 2.85 Å.", "No site between the atoms was calculated. Each cell was relaxed again after the Co had been pushed 0.3 Å off its place, so that no symmetry could hold it. That lowered the cell's energy by 0.14 eV for the lone Co on Zr1 and 0.08 eV for the lone Co on Zr2, and the results above are for those forms. A lower form may still have been missed. Zero-point motion and the entropy of vibrations are left out."]}, "run_times": {"this_property": ["Choice of a supercell: 2 s on 16 vCPUs (AMD EPYC).", "r²SCAN single point, 15 runs: from 17 s (18 atoms, 384 k-points) to 12 min (54 atoms, 128 k-points, spin-polarised) on 16 vCPUs (AMD EPYC), summing to 54 min.", "r²SCAN relaxation in a fixed cell, 18 runs (54 atoms, 3×3×3 k-mesh): from 22 s (4 steps) to 11 min (spin-polarised, 9 steps) on 16 vCPUs (AMD EPYC), summing to 49 min.", "Together these used 27 vCPU-hours.", "Its runs, timed or not, include those on the perfect crystal, but not any shared ones behind its elements' energies and its competing phases."]}}